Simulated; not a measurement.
{"material": "amorphous Mg₀.₈Si₀.₂O₁.₂ on 4H-SiC", "family": "amorphous insulators on GaN and silicon carbide", "design": {"channel": "4H-SiC", "host": "Mg", "guest": "Si", "share": 0.2, "nitrogen": 0}, "what": "one periodic stack of amorphous Mg₀.₈Si₀.₂O₁.₂ and 4H-SiC(0001), with two interfaces", "formula": "Mg44C120H24O78Si131", "method": "Quenched from the melt with the learned potential PET-MAD, and partly relaxed in r²SCAN with the channel's inner planes held. The barriers use this stack's line-up, HSE06 edges for the channel, and dielectric-dependent PBE0 edges for the vibrating glass. The channel is two mirrored halves, whose backs are capped with hydrogen and face each other across a gap.", "check_against_measurements": {"summary": "Barriers for holes were compared with 18 photoemission values from three groups, mostly of simple oxides on GaN. A change of insulator within one group's values was 0.63 eV off, against 1.03 eV for predicting no change, but among the metal oxides alone it was hardly better than predicting no change. Barriers for electrons failed the same check (1.6 eV off, no better than no change), and oxynitrides, the interface's own dipole and the other properties are unchecked.", "properties": {"barrier for holes": {"bar": "missed, with an error in a change of 0.63 eV, where 0.5 was allowed and predicting no change gives 1.03", "least_change_taken_as_resolved": "0.65 eV"}}, "failed": {"barrier for electrons": "an error in a change of 1.63 eV, against a bar of 0.50 and 1.60 for predicting no change"}}, "known_limit": "Against 12 measured cases on GaN and SiC, ten of this method's conduction edges were within about 0.8 eV, as often high as low. MgO's was about 3 eV too low, and that of an oxide of Al and Ti 1.5 eV too high. So a change in the barrier for electrons between insulators was no better than predicting none.", "caveats": ["By our own rule, a cell is partly crystallised if its cations' strongest Bragg peak is over half a perfect crystal's. Glassy ones have 0.15 to 0.4 of it, and some lie between.", "The hybrid's gaps of these glasses can miss those of real films by about 2 eV either way. Silica's is 9.9 eV against a measured 8.9 (Afanas'ev and Stesmans, 2000), and MgO's barriers on GaN are 2.3 eV for holes and 0.1 for electrons, against a measured 1.2 and 2.8 (Supardan and colleagues, 2019)."], "why_null": "On GaN, this method put the conduction edge about 3 eV too low for MgO, and 1.5 eV too high for an oxide of Al and Ti, so it gives no barrier for electrons for insulators like those.", "quench_ps": 13.8, "partly_crystallised": false, "strongest_bragg_peak_of_the_cations": 0.173, "barriers_ev": {"electrons": null, "holes": 3.202}, "r2scan_gap_at_one_k_point_ev": 2.398, "largest_force_left_ev_angstrom": 0.093, "structure_from_learned_potential": {"lattice_angstrom": [[9.228, 5.328, 0.0], [-9.228, 5.328, 0.0], [0.0, 0.0, 45.3]], "sites_fractional": [["Si", 0.9998, 0.5002, 0.6038], ["Si", 0.1644, 0.8314, 0.606], ["Si", 0.9986, 0.9965, 0.6053], ["Si", 0.1608, 0.3264, 0.6064], ["Si", 0.3302, 0.6625, 0.6062], ["Si", 0.3287, 0.1664, 0.6035], ["Si", 0.4951, 0.4958, 0.6078], ["Si", 0.667, 0.8339, 0.6047], ["Si", 0.5018, 0.0001, 0.6068], ["Si", 0.6583, 0.3307, 0.6045], ["Si", 0.829, 0.6643, 0.6058], ["Si", 0.8329, 0.1664, 0.6043], ["C", 0.1665, 0.6668, 0.5915], ["C", 0.3332, 0.998, 0.5924], ["C", 0.1617, 0.1636, 0.5904], ["C", 0.3297, 0.4961, 0.5926], ["C", 0.4972, 0.832, 0.5923], ["C", 0.4961, 0.3335, 0.5907], ["C", 0.6624, 0.6633, 0.5921], ["C", 0.8335, 0.9997, 0.591], ["C", 0.664, 0.1653, 0.5915], ["C", 0.8301, 0.4977, 0.5916], ["C", 0.9978, 0.8299, 0.5914], ["C", 0.9991, 0.3335, 0.5907], ["Si", 0.1669, 0.6669, 0.5495], ["Si", 0.3336, 0.9993, 0.5499], ["Si", 0.1655, 0.1664, 0.5493], ["Si", 0.3329, 0.4991, 0.5502], ["Si", 0.4992, 0.8332, 0.5499], ["Si", 0.4994, 0.3341, 0.5493], ["Si", 0.6656, 0.6656, 0.55], ["Si", 0.8338, 0.0, 0.5494], ["Si", 0.6657, 0.166, 0.5495], ["Si", 0.8327, 0.4997, 0.5495], ["Si", 0.9995, 0.8328, 0.5497], ["Si", 0.0002, 0.3334, 0.5493], ["C", 0.1667, 0.5, 0.5356], ["C", 0.3333, 0.8333, 0.5356], ["C", 0.1667, 1.0, 0.5356], ["C", 0.3333, 0.3333, 0.5356], ["C", 0.5, 0.6667, 0.5356], ["C", 0.5, 0.1667, 0.5356], ["C", 0.6667, 0.5, 0.5356], ["C", 0.8333, 0.8333, 0.5356], ["C", 0.6667, 1.0, 0.5356], ["C", 0.8333, 0.3333, 0.5356], ["C", 0.0, 0.6667, 0.5356], ["C", 0.0, 0.1667, 0.5356], ["Si", 0.1667, 0.5, 0.4938], ["Si", 0.3333, 0.8333, 0.4938], ["Si", 0.1667, 1.0, 0.4938], ["Si", 0.3333, 0.3333, 0.4938], ["Si", 0.5, 0.6667, 0.4938], ["Si", 0.5, 0.1667, 0.4938], ["Si", 0.6667, 0.5, 0.4938], ["Si", 0.8333, 0.8333, 0.4938], ["Si", 0.6667, 1.0, 0.4938], ["Si", 0.8333, 0.3333, 0.4938], ["Si", 0.0, 0.6667, 0.4938], ["Si", 0.0, 0.1667, 0.4938], ["C", 0.1667, 0.6667, 0.4799], ["C", 0.3333, 0.0, 0.4799], ["C", 0.1667, 0.1667, 0.4799], ["C", 0.3333, 0.5, 0.4799], ["C", 0.5, 0.8333, 0.4799], ["C", 0.5, 0.3333, 0.4799], ["C", 0.6667, 0.6667, 0.4799], ["C", 0.8333, 0.0, 0.4799], ["C", 0.6667, 0.1667, 0.4799], ["C", 0.8333, 0.5, 0.4799], ["C", 0.0, 0.8333, 0.4799], ["C", 0.0, 0.3333, 0.4799], ["Si", 0.1667, 0.6667, 0.4382], ["Si", 0.3333, 0.0, 0.4382], ["Si", 0.1667, 0.1667, 0.4382], ["Si", 0.3333, 0.5, 0.4382], ["Si", 0.5, 0.8333, 0.4382], ["Si", 0.5, 0.3333, 0.4382], ["Si", 0.6667, 0.6667, 0.4382], ["Si", 0.8333, 0.0, 0.4382], ["Si", 0.6667, 0.1667, 0.4382], ["Si", 0.8333, 0.5, 0.4382], ["Si", 0.0, 0.8333, 0.4382], ["Si", 0.0, 0.3333, 0.4382], ["C", 1.0, 0.5, 0.4244], ["C", 0.1667, 0.8333, 0.4244], ["C", 0.0, 0.0, 0.4244], ["C", 0.1667, 0.3333, 0.4244], ["C", 0.3333, 0.6667, 0.4244], ["C", 0.3333, 0.1667, 0.4244], ["C", 0.5, 0.5, 0.4244], ["C", 0.6667, 0.8333, 0.4244], ["C", 0.5, 1.0, 0.4244], ["C", 0.6667, 0.3333, 0.4244], ["C", 0.8333, 0.6667, 0.4244], ["C", 0.8333, 0.1667, 0.4244], ["Si", 1.0, 0.5, 0.3826], ["Si", 0.1667, 0.8333, 0.3826], ["Si", 0.0, 0.0, 0.3826], ["Si", 0.1667, 0.3333, 0.3826], ["Si", 0.3333, 0.6667, 0.3826], ["Si", 0.3333, 0.1667, 0.3826], ["Si", 0.5, 0.5, 0.3826], ["Si", 0.6667, 0.8333, 0.3826], ["Si", 0.5, 1.0, 0.3826], ["Si", 0.6667, 0.3333, 0.3826], ["Si", 0.8333, 0.6667, 0.3826], ["Si", 0.8333, 0.1667, 0.3826], ["C", 0.1667, 0.6667, 0.3687], ["C", 0.3333, 0.0, 0.3687], ["C", 0.1667, 0.1667, 0.3687], ["C", 0.3333, 0.5, 0.3687], ["C", 0.5, 0.8333, 0.3687], ["C", 0.5, 0.3333, 0.3687], ["C", 0.6667, 0.6667, 0.3687], ["C", 0.8333, 0.0, 0.3687], ["C", 0.6667, 0.1667, 0.3687], ["C", 0.8333, 0.5, 0.3687], ["C", 0.0, 0.8333, 0.3687], ["C", 0.0, 0.3333, 0.3687], ["H", 0.1667, 0.6667, 0.3451], ["H", 0.3333, 0.0, 0.3451], ["H", 0.1667, 0.1667, 0.3451], ["H", 0.3333, 0.5, 0.3451], ["H", 0.5, 0.8333, 0.3451], ["H", 0.5, 0.3333, 0.3451], ["H", 0.6667, 0.6667, 0.3451], ["H", 0.8333, 0.0, 0.3451], ["H", 0.6667, 0.1667, 0.3451], ["H", 0.8333, 0.5, 0.3451], ["H", 0.0, 0.8333, 0.3451], ["H", 0.0, 0.3333, 0.3451], ["Si", 0.0012, 0.5078, 0.0019], ["Si", 0.1707, 0.8413, 0.001], ["Si", 0.0037, 0.0072, 0.9996], ["Si", 0.1721, 0.3389, 0.0006], ["Si", 0.3358, 0.6721, 0.0], ["Si", 0.3359, 0.1693, 0.0011], ["Si", 0.503, 0.5053, 0.0003], ["Si", 0.6675, 0.8385, 0.9989], ["Si", 0.4996, 0.0055, 0.0005], ["Si", 0.6667, 0.3379, 0.9993], ["Si", 0.8354, 0.6739, 0.9993], ["Si", 0.8439, 0.1828, 0.9982], ["C", 0.1693, 0.6731, 0.0139], ["C", 0.3356, 0.0045, 0.015], ["C", 0.17, 0.1714, 0.0143], ["C", 0.3367, 0.5064, 0.014], ["C", 0.5014, 0.8388, 0.0135], ["C", 0.5012, 0.3372, 0.0141], ["C", 0.6691, 0.6727, 0.0138], ["C", 0.8358, 0.0089, 0.0118], ["C", 0.6712, 0.1718, 0.0125], ["C", 0.8329, 0.5049, 0.0136], ["C", 0.0026, 0.8388, 0.0137], ["C", 0.0055, 0.3416, 0.0141], ["Si", 0.1672, 0.6678, 0.0559], ["Si", 0.3336, 0.0006, 0.0562], ["Si", 0.1673, 0.1673, 0.0557], ["Si", 0.334, 0.5011, 0.0556], ["Si", 0.5004, 0.8341, 0.0554], ["Si", 0.5002, 0.3341, 0.0556], ["Si", 0.6672, 0.6678, 0.0554], ["Si", 0.8335, 0.0018, 0.0548], ["Si", 0.6679, 0.1674, 0.0551], ["Si", 0.8327, 0.5008, 0.0555], ["Si", 0.0002, 0.8342, 0.0555], ["Si", 0.0005, 0.3341, 0.0558], ["C", 0.1667, 0.5, 0.0694], ["C", 0.3333, 0.8333, 0.0694], ["C", 0.1667, 1.0, 0.0694], ["C", 0.3333, 0.3333, 0.0694], ["C", 0.5, 0.6667, 0.0694], ["C", 0.5, 0.1667, 0.0694], ["C", 0.6667, 0.5, 0.0694], ["C", 0.8333, 0.8333, 0.0694], ["C", 0.6667, 1.0, 0.0694], ["C", 0.8333, 0.3333, 0.0694], ["C", 0.0, 0.6667, 0.0694], ["C", 0.0, 0.1667, 0.0694], ["Si", 0.1667, 0.5, 0.1112], ["Si", 0.3333, 0.8333, 0.1112], ["Si", 0.1667, 1.0, 0.1112], ["Si", 0.3333, 0.3333, 0.1112], ["Si", 0.5, 0.6667, 0.1112], ["Si", 0.5, 0.1667, 0.1112], ["Si", 0.6667, 0.5, 0.1112], ["Si", 0.8333, 0.8333, 0.1112], ["Si", 0.6667, 1.0, 0.1112], ["Si", 0.8333, 0.3333, 0.1112], ["Si", 0.0, 0.6667, 0.1112], ["Si", 0.0, 0.1667, 0.1112], ["C", 0.1667, 0.6667, 0.1251], ["C", 0.3333, 0.0, 0.1251], ["C", 0.1667, 0.1667, 0.1251], ["C", 0.3333, 0.5, 0.1251], ["C", 0.5, 0.8333, 0.1251], ["C", 0.5, 0.3333, 0.1251], ["C", 0.6667, 0.6667, 0.1251], ["C", 0.8333, 0.0, 0.1251], ["C", 0.6667, 0.1667, 0.1251], ["C", 0.8333, 0.5, 0.1251], ["C", 0.0, 0.8333, 0.1251], ["C", 0.0, 0.3333, 0.1251], ["Si", 0.1667, 0.6667, 0.1668], ["Si", 0.3333, 0.0, 0.1668], ["Si", 0.1667, 0.1667, 0.1668], ["Si", 0.3333, 0.5, 0.1668], ["Si", 0.5, 0.8333, 0.1668], ["Si", 0.5, 0.3333, 0.1668], ["Si", 0.6667, 0.6667, 0.1668], ["Si", 0.8333, 0.0, 0.1668], ["Si", 0.6667, 0.1667, 0.1668], ["Si", 0.8333, 0.5, 0.1668], ["Si", 0.0, 0.8333, 0.1668], ["Si", 0.0, 0.3333, 0.1668], ["C", 1.0, 0.5, 0.1805], ["C", 0.1667, 0.8333, 0.1805], ["C", 0.0, 0.0, 0.1805], ["C", 0.1667, 0.3333, 0.1805], ["C", 0.3333, 0.6667, 0.1805], ["C", 0.3333, 0.1667, 0.1805], ["C", 0.5, 0.5, 0.1805], ["C", 0.6667, 0.8333, 0.1805], ["C", 0.5, 1.0, 0.1805], ["C", 0.6667, 0.3333, 0.1805], ["C", 0.8333, 0.6667, 0.1805], ["C", 0.8333, 0.1667, 0.1805], ["Si", 1.0, 0.5, 0.2223], ["Si", 0.1667, 0.8333, 0.2223], ["Si", 0.0, 0.0, 0.2223], ["Si", 0.1667, 0.3333, 0.2223], ["Si", 0.3333, 0.6667, 0.2223], ["Si", 0.3333, 0.1667, 0.2223], ["Si", 0.5, 0.5, 0.2223], ["Si", 0.6667, 0.8333, 0.2223], ["Si", 0.5, 1.0, 0.2223], ["Si", 0.6667, 0.3333, 0.2223], ["Si", 0.8333, 0.6667, 0.2223], ["Si", 0.8333, 0.1667, 0.2223], ["C", 0.1667, 0.6667, 0.2362], ["C", 0.3333, 0.0, 0.2362], ["C", 0.1667, 0.1667, 0.2362], ["C", 0.3333, 0.5, 0.2362], ["C", 0.5, 0.8333, 0.2362], ["C", 0.5, 0.3333, 0.2362], ["C", 0.6667, 0.6667, 0.2362], ["C", 0.8333, 0.0, 0.2362], ["C", 0.6667, 0.1667, 0.2362], ["C", 0.8333, 0.5, 0.2362], ["C", 0.0, 0.8333, 0.2362], ["C", 0.0, 0.3333, 0.2362], ["H", 0.1667, 0.6667, 0.2599], ["H", 0.3333, 0.0, 0.2599], ["H", 0.1667, 0.1667, 0.2599], ["H", 0.3333, 0.5, 0.2599], ["H", 0.5, 0.8333, 0.2599], ["H", 0.5, 0.3333, 0.2599], ["H", 0.6667, 0.6667, 0.2599], ["H", 0.8333, 0.0, 0.2599], ["H", 0.6667, 0.1667, 0.2599], ["H", 0.8333, 0.5, 0.2599], ["H", 0.0, 0.8333, 0.2599], ["H", 0.0, 0.3333, 0.2599], ["O", 0.6353, 0.1267, 0.8521], ["O", 0.3487, 0.7143, 0.763], ["Mg", 0.9907, 0.6691, 0.6625], ["O", 0.5099, 0.1687, 0.745], ["Mg", 0.4267, 0.5078, 0.6846], ["Mg", 0.2491, 0.0696, 0.8826], ["Si", 0.9638, 0.3894, 0.9397], ["O", 0.8685, 0.2309, 0.9606], ["O", 0.2328, 0.189, 0.7558], ["O", 0.5728, 0.6978, 0.6919], ["Mg", 0.4994, 0.7933, 0.6638], ["Mg", 0.2065, 0.5637, 0.7353], ["O", 0.9629, 0.761, 0.6999], ["Mg", 0.0035, 0.8523, 0.9415], ["Mg", 0.9122, 0.589, 0.7269], ["O", 0.1146, 0.4912, 0.9206], ["Mg", 0.667, 0.1776, 0.9381], ["Mg", 0.5023, 0.3349, 0.9402], ["O", 0.8676, 0.4985, 0.8543], ["Mg", 0.1919, 0.8345, 0.8423], ["O", 0.1347, 0.3676, 0.7626], ["Mg", 0.4749, 0.2973, 0.6636], ["Mg", 0.183, 0.6908, 0.9389], ["O", 0.0688, 0.9102, 0.8639], ["Mg", 0.7961, 0.4961, 0.8956], ["Mg", 0.5298, 0.8433, 0.7902], ["O", 0.6701, 0.7534, 0.76], ["O", 0.3421, 0.8714, 0.9194], ["O", 0.1304, 0.396, 0.8627], ["Mg", 0.0534, 0.52, 0.875], ["Mg", 0.1583, 0.4827, 0.6621], ["O", 0.013, 0.0148, 0.964], ["Si", 0.6621, 0.6019, 0.7681], ["O", 0.4113, 0.0943, 0.6854], ["O", 0.9732, 0.2398, 0.6995], ["Si", 0.3381, 0.0092, 0.9394], ["O", 0.0814, 0.8137, 0.8054], ["Mg", 0.8211, 0.9504, 0.7726], ["Mg", 0.5085, 0.8397, 0.9373], ["O", 0.3337, 0.6735, 0.9634], ["Si", 0.5359, 0.0559, 0.6793], ["O", 0.1427, 0.3149, 0.6424], ["Mg", 0.8942, 0.6573, 0.8246], ["O", 0.837, 0.1763, 0.6401], ["Mg", 0.9644, 0.9807, 0.8329], ["O", 0.3541, 0.3645, 0.9144], ["O", 0.9039, 0.4501, 0.6952], ["O", 0.4769, 0.9944, 0.804], ["O", 0.4028, 0.3307, 0.7037], ["O", 0.8285, 0.6631, 0.6422], ["O", 0.4601, 0.6745, 0.8164], ["O", 0.655, 0.8293, 0.9631], ["O", 0.7566, 0.9186, 0.8151], ["O", 0.6701, 0.8405, 0.6403], ["O", 0.046, 0.5766, 0.755], ["Mg", 0.9494, 0.1159, 0.6643], ["Mg", 0.7302, 0.3369, 0.8322], ["Mg", 0.6466, 0.7072, 0.8305], ["O", 0.9558, 0.9165, 0.7471], ["Mg", 0.1818, 0.2784, 0.714], ["O", 0.5165, 0.9953, 0.6447], ["Mg", 0.311, 0.5718, 0.8463], ["O", 0.6567, 0.3287, 0.9636], ["Mg", 0.5315, 0.3603, 0.7382], ["O", 0.8118, 0.735, 0.856], ["O", 0.2148, 0.2039, 0.8609], ["O", 0.4884, 0.6468, 0.9137], ["O", 0.8369, 0.3569, 0.9159], ["O", 0.2445, 0.4866, 0.7007], ["O", 0.3211, 0.1686, 0.6388], ["Mg", 0.8183, 0.3379, 0.6556], ["O", 0.1273, 0.0558, 0.7007], ["O", 0.8393, 0.6885, 0.9634], ["Mg", 0.1853, 0.755, 0.7742], ["O", 0.1573, 0.8297, 0.6426], ["O", 0.1833, 0.8519, 0.9639], ["O", 0.4916, 0.479, 0.7662], ["O", 0.0039, 0.9942, 0.6416], ["O", 0.7312, 0.5351, 0.7453], ["Mg", 0.3185, 0.1056, 0.7235], ["Si", 0.1697, 0.2528, 0.7807], ["Mg", 0.3153, 0.5005, 0.941], ["O", 0.7011, 0.1886, 0.6888], ["Mg", 0.6728, 0.677, 0.9408], ["O", 0.5091, 0.9172, 0.6996], ["O", 0.655, 0.012, 0.9133], ["O", 0.9676, 0.6911, 0.9027], ["Mg", 0.7485, 0.7576, 0.6674], ["O", 0.0466, 0.1925, 0.9077], ["O", 0.4664, 0.5096, 0.8614], ["Mg", 0.3705, 0.5478, 0.7825], ["O", 0.4731, 0.1468, 0.9178], ["O", 0.5155, 0.2543, 0.8264], ["Si", 0.9724, 0.9133, 0.7117], ["Si", 0.0883, 0.2361, 0.873], ["Si", 0.8549, 0.2859, 0.7085], ["O", 0.4835, 0.0079, 0.9638], ["Mg", 0.6443, 0.8463, 0.7218], ["O", 0.7229, 0.6113, 0.802], ["Mg", 0.7864, 0.1055, 0.8299], ["Mg", 0.4411, 0.9469, 0.7408], ["Si", 0.4824, 0.5065, 0.897], ["O", 0.8417, 0.9283, 0.6965], ["O", 0.6295, 0.5063, 0.9087], ["O", 0.6469, 0.3246, 0.6407], ["Si", 0.9265, 0.7965, 0.8835], ["O", 0.0365, 0.1007, 0.7952], ["O", 0.2725, 0.3602, 0.8066], ["O", 0.5026, 0.5031, 0.9642], ["O", 0.362, 0.0107, 0.8568], ["Mg", 0.8421, 0.0325, 0.9044], ["O", 0.1944, 0.0099, 0.9223], ["O", 0.8261, 0.2822, 0.7427], ["Si", 0.4906, 0.0916, 0.832], ["O", 0.4903, 0.4818, 0.6441], ["O", 0.3392, 0.1566, 0.9643], ["O", 0.865, 0.8596, 0.9091], ["Mg", 0.9611, 0.3851, 0.7733], ["O", 0.9284, 0.1108, 0.8589], ["O", 0.003, 0.5164, 0.9652], ["O", 0.809, 0.2643, 0.8026], ["O", 0.3247, 0.6554, 0.6428], ["O", 0.645, 0.978, 0.7571], ["O", 0.0019, 0.5053, 0.641], ["Mg", 0.1237, 0.9739, 0.772], ["Mg", 0.3846, 0.3302, 0.8359], ["Mg", 0.1859, 0.0092, 0.6613], ["O", 0.2437, 0.9193, 0.7482], ["Mg", 0.165, 0.1759, 0.9396], ["O", 0.1748, 0.3371, 0.9648], ["Mg", 0.5034, 0.0142, 0.8894], ["Mg", 0.6618, 0.1667, 0.7684], ["O", 0.2101, 0.6765, 0.8541]]}, "structure_after_r2scan": {"lattice_angstrom": [[9.228, 5.328, 0.0], [-9.228, 5.328, 0.0], [0.0, 0.0, 45.3]], "sites_fractional": [["Si", 0.9966, 0.4979, 0.6038], ["Si", 0.1644, 0.8309, 0.6054], ["Si", 0.9998, 0.9977, 0.605], ["Si", 0.1675, 0.3299, 0.6064], ["Si", 0.3262, 0.6581, 0.606], ["Si", 0.3291, 0.1653, 0.6031], ["Si", 0.498, 0.4953, 0.6066], ["Si", 0.667, 0.8329, 0.6052], ["Si", 0.5001, 0.9969, 0.6064], ["Si", 0.6591, 0.3291, 0.6046], ["Si", 0.8301, 0.6642, 0.6049], ["Si", 0.8348, 0.1646, 0.6046], ["C", 0.1643, 0.6644, 0.5914], ["C", 0.3337, 0.9972, 0.592], ["C", 0.163, 0.1642, 0.5903], ["C", 0.3332, 0.4971, 0.5918], ["C", 0.4964, 0.8291, 0.5927], ["C", 0.4972, 0.3318, 0.5905], ["C", 0.6637, 0.6643, 0.5919], ["C", 0.8324, 0.9976, 0.591], ["C", 0.6649, 0.1636, 0.5918], ["C", 0.8289, 0.4964, 0.5912], ["C", 0.9983, 0.8303, 0.591], ["C", 0.0006, 0.3327, 0.5913], ["Si", 0.1663, 0.6663, 0.5495], ["Si", 0.3336, 0.9991, 0.5498], ["Si", 0.1656, 0.1665, 0.5493], ["Si", 0.3336, 0.4993, 0.55], ["Si", 0.4991, 0.8324, 0.55], ["Si", 0.4996, 0.3337, 0.5492], ["Si", 0.6658, 0.6661, 0.5498], ["Si", 0.8334, 0.9996, 0.5495], ["Si", 0.6659, 0.1658, 0.5497], ["Si", 0.8324, 0.4993, 0.5494], ["Si", 0.9997, 0.8329, 0.5495], ["Si", 0.0005, 0.3333, 0.5496], ["C", 0.1667, 0.5, 0.5356], ["C", 0.3333, 0.8333, 0.5356], ["C", 0.1667, 1.0, 0.5356], ["C", 0.3333, 0.3333, 0.5356], ["C", 0.5, 0.6667, 0.5356], ["C", 0.5, 0.1667, 0.5356], ["C", 0.6667, 0.5, 0.5356], ["C", 0.8333, 0.8333, 0.5356], ["C", 0.6667, 1.0, 0.5356], ["C", 0.8333, 0.3333, 0.5356], ["C", 0.0, 0.6667, 0.5356], ["C", 0.0, 0.1667, 0.5356], ["Si", 0.1667, 0.5, 0.4938], ["Si", 0.3333, 0.8333, 0.4938], ["Si", 0.1667, 1.0, 0.4938], ["Si", 0.3333, 0.3333, 0.4938], ["Si", 0.5, 0.6667, 0.4938], ["Si", 0.5, 0.1667, 0.4938], ["Si", 0.6667, 0.5, 0.4938], ["Si", 0.8333, 0.8333, 0.4938], ["Si", 0.6667, 1.0, 0.4938], ["Si", 0.8333, 0.3333, 0.4938], ["Si", 0.0, 0.6667, 0.4938], ["Si", 0.0, 0.1667, 0.4938], ["C", 0.1667, 0.6667, 0.4799], ["C", 0.3333, 0.0, 0.4799], ["C", 0.1667, 0.1667, 0.4799], ["C", 0.3333, 0.5, 0.4799], ["C", 0.5, 0.8333, 0.4799], ["C", 0.5, 0.3333, 0.4799], ["C", 0.6667, 0.6667, 0.4799], ["C", 0.8333, 0.0, 0.4799], ["C", 0.6667, 0.1667, 0.4799], ["C", 0.8333, 0.5, 0.4799], ["C", 0.0, 0.8333, 0.4799], ["C", 0.0, 0.3333, 0.4799], ["Si", 0.1667, 0.6667, 0.4382], ["Si", 0.3333, 0.0, 0.4382], ["Si", 0.1667, 0.1667, 0.4382], ["Si", 0.3333, 0.5, 0.4382], ["Si", 0.5, 0.8333, 0.4382], ["Si", 0.5, 0.3333, 0.4382], ["Si", 0.6667, 0.6667, 0.4382], ["Si", 0.8333, 0.0, 0.4382], ["Si", 0.6667, 0.1667, 0.4382], ["Si", 0.8333, 0.5, 0.4382], ["Si", 0.0, 0.8333, 0.4382], ["Si", 0.0, 0.3333, 0.4382], ["C", 1.0, 0.5, 0.4244], ["C", 0.1667, 0.8333, 0.4244], ["C", 0.0, 0.0, 0.4244], ["C", 0.1667, 0.3333, 0.4244], ["C", 0.3333, 0.6667, 0.4244], ["C", 0.3333, 0.1667, 0.4244], ["C", 0.5, 0.5, 0.4244], ["C", 0.6667, 0.8333, 0.4244], ["C", 0.5, 1.0, 0.4244], ["C", 0.6667, 0.3333, 0.4244], ["C", 0.8333, 0.6667, 0.4244], ["C", 0.8333, 0.1667, 0.4244], ["Si", 1.0, 0.5, 0.3826], ["Si", 0.1667, 0.8333, 0.3826], ["Si", 0.0, 0.0, 0.3826], ["Si", 0.1667, 0.3333, 0.3826], ["Si", 0.3333, 0.6667, 0.3826], ["Si", 0.3333, 0.1667, 0.3826], ["Si", 0.5, 0.5, 0.3826], ["Si", 0.6667, 0.8333, 0.3826], ["Si", 0.5, 1.0, 0.3826], ["Si", 0.6667, 0.3333, 0.3826], ["Si", 0.8333, 0.6667, 0.3826], ["Si", 0.8333, 0.1667, 0.3826], ["C", 0.1667, 0.6667, 0.3687], ["C", 0.3333, 0.0, 0.3687], ["C", 0.1667, 0.1667, 0.3687], ["C", 0.3333, 0.5, 0.3687], ["C", 0.5, 0.8333, 0.3687], ["C", 0.5, 0.3333, 0.3687], ["C", 0.6667, 0.6667, 0.3687], ["C", 0.8333, 0.0, 0.3687], ["C", 0.6667, 0.1667, 0.3687], ["C", 0.8333, 0.5, 0.3687], ["C", 0.0, 0.8333, 0.3687], ["C", 0.0, 0.3333, 0.3687], ["H", 0.1667, 0.6667, 0.3451], ["H", 0.3333, 0.0, 0.3451], ["H", 0.1667, 0.1667, 0.3451], ["H", 0.3333, 0.5, 0.3451], ["H", 0.5, 0.8333, 0.3451], ["H", 0.5, 0.3333, 0.3451], ["H", 0.6667, 0.6667, 0.3451], ["H", 0.8333, 0.0, 0.3451], ["H", 0.6667, 0.1667, 0.3451], ["H", 0.8333, 0.5, 0.3451], ["H", 0.0, 0.8333, 0.3451], ["H", 0.0, 0.3333, 0.3451], ["Si", 0.9999, 0.5029, 0.0016], ["Si", 0.1696, 0.8368, 0.001], ["Si", 0.0022, 0.0031, 0.9992], ["Si", 0.1699, 0.3342, 0.0004], ["Si", 0.3345, 0.6676, 0.9998], ["Si", 0.3344, 0.165, 0.0009], ["Si", 0.5019, 0.501, 0.0001], ["Si", 0.6666, 0.8336, 0.9986], ["Si", 0.4982, 0.0012, 0.0005], ["Si", 0.666, 0.3337, 0.9989], ["Si", 0.8345, 0.6699, 0.9992], ["Si", 0.8425, 0.1774, 0.9986], ["C", 0.168, 0.6688, 0.0137], ["C", 0.3344, 0.0008, 0.015], ["C", 0.1687, 0.1676, 0.014], ["C", 0.3354, 0.5022, 0.0138], ["C", 0.5006, 0.8351, 0.0132], ["C", 0.5004, 0.3335, 0.0138], ["C", 0.6682, 0.6687, 0.0137], ["C", 0.8345, 0.0045, 0.0118], ["C", 0.6699, 0.1679, 0.0125], ["C", 0.8324, 0.5013, 0.0133], ["C", 0.0018, 0.8355, 0.0136], ["C", 0.0043, 0.3378, 0.0141], ["Si", 0.1669, 0.667, 0.0557], ["Si", 0.3333, 0.0, 0.0561], ["Si", 0.1671, 0.1667, 0.0556], ["Si", 0.3338, 0.5004, 0.0555], ["Si", 0.5002, 0.8334, 0.0553], ["Si", 0.5001, 0.3334, 0.0555], ["Si", 0.6669, 0.667, 0.0553], ["Si", 0.8332, 0.001, 0.0547], ["Si", 0.6676, 0.1666, 0.055], ["Si", 0.8325, 0.5002, 0.0553], ["Si", 0.0001, 0.8336, 0.0553], ["Si", 0.0005, 0.3336, 0.0557], ["C", 0.1667, 0.5, 0.0694], ["C", 0.3333, 0.8333, 0.0694], ["C", 0.1667, 1.0, 0.0694], ["C", 0.3333, 0.3333, 0.0694], ["C", 0.5, 0.6667, 0.0694], ["C", 0.5, 0.1667, 0.0694], ["C", 0.6667, 0.5, 0.0694], ["C", 0.8333, 0.8333, 0.0694], ["C", 0.6667, 1.0, 0.0694], ["C", 0.8333, 0.3333, 0.0694], ["C", 0.0, 0.6667, 0.0694], ["C", 0.0, 0.1667, 0.0694], ["Si", 0.1667, 0.5, 0.1112], ["Si", 0.3333, 0.8333, 0.1112], ["Si", 0.1667, 1.0, 0.1112], ["Si", 0.3333, 0.3333, 0.1112], ["Si", 0.5, 0.6667, 0.1112], ["Si", 0.5, 0.1667, 0.1112], ["Si", 0.6667, 0.5, 0.1112], ["Si", 0.8333, 0.8333, 0.1112], ["Si", 0.6667, 1.0, 0.1112], ["Si", 0.8333, 0.3333, 0.1112], ["Si", 0.0, 0.6667, 0.1112], ["Si", 0.0, 0.1667, 0.1112], ["C", 0.1667, 0.6667, 0.1251], ["C", 0.3333, 0.0, 0.1251], ["C", 0.1667, 0.1667, 0.1251], ["C", 0.3333, 0.5, 0.1251], ["C", 0.5, 0.8333, 0.1251], ["C", 0.5, 0.3333, 0.1251], ["C", 0.6667, 0.6667, 0.1251], ["C", 0.8333, 0.0, 0.1251], ["C", 0.6667, 0.1667, 0.1251], ["C", 0.8333, 0.5, 0.1251], ["C", 0.0, 0.8333, 0.1251], ["C", 0.0, 0.3333, 0.1251], ["Si", 0.1667, 0.6667, 0.1668], ["Si", 0.3333, 0.0, 0.1668], ["Si", 0.1667, 0.1667, 0.1668], ["Si", 0.3333, 0.5, 0.1668], ["Si", 0.5, 0.8333, 0.1668], ["Si", 0.5, 0.3333, 0.1668], ["Si", 0.6667, 0.6667, 0.1668], ["Si", 0.8333, 0.0, 0.1668], ["Si", 0.6667, 0.1667, 0.1668], ["Si", 0.8333, 0.5, 0.1668], ["Si", 0.0, 0.8333, 0.1668], ["Si", 0.0, 0.3333, 0.1668], ["C", 1.0, 0.5, 0.1805], ["C", 0.1667, 0.8333, 0.1805], ["C", 0.0, 0.0, 0.1805], ["C", 0.1667, 0.3333, 0.1805], ["C", 0.3333, 0.6667, 0.1805], ["C", 0.3333, 0.1667, 0.1805], ["C", 0.5, 0.5, 0.1805], ["C", 0.6667, 0.8333, 0.1805], ["C", 0.5, 1.0, 0.1805], ["C", 0.6667, 0.3333, 0.1805], ["C", 0.8333, 0.6667, 0.1805], ["C", 0.8333, 0.1667, 0.1805], ["Si", 1.0, 0.5, 0.2223], ["Si", 0.1667, 0.8333, 0.2223], ["Si", 0.0, 0.0, 0.2223], ["Si", 0.1667, 0.3333, 0.2223], ["Si", 0.3333, 0.6667, 0.2223], ["Si", 0.3333, 0.1667, 0.2223], ["Si", 0.5, 0.5, 0.2223], ["Si", 0.6667, 0.8333, 0.2223], ["Si", 0.5, 1.0, 0.2223], ["Si", 0.6667, 0.3333, 0.2223], ["Si", 0.8333, 0.6667, 0.2223], ["Si", 0.8333, 0.1667, 0.2223], ["C", 0.1667, 0.6667, 0.2362], ["C", 0.3333, 0.0, 0.2362], ["C", 0.1667, 0.1667, 0.2362], ["C", 0.3333, 0.5, 0.2362], ["C", 0.5, 0.8333, 0.2362], ["C", 0.5, 0.3333, 0.2362], ["C", 0.6667, 0.6667, 0.2362], ["C", 0.8333, 0.0, 0.2362], ["C", 0.6667, 0.1667, 0.2362], ["C", 0.8333, 0.5, 0.2362], ["C", 0.0, 0.8333, 0.2362], ["C", 0.0, 0.3333, 0.2362], ["H", 0.1667, 0.6667, 0.2599], ["H", 0.3333, 0.0, 0.2599], ["H", 0.1667, 0.1667, 0.2599], ["H", 0.3333, 0.5, 0.2599], ["H", 0.5, 0.8333, 0.2599], ["H", 0.5, 0.3333, 0.2599], ["H", 0.6667, 0.6667, 0.2599], ["H", 0.8333, 0.0, 0.2599], ["H", 0.6667, 0.1667, 0.2599], ["H", 0.8333, 0.5, 0.2599], ["H", 0.0, 0.8333, 0.2599], ["H", 0.0, 0.3333, 0.2599], ["O", 0.6259, 0.0958, 0.8527], ["O", 0.3296, 0.6702, 0.7632], ["Mg", 0.9904, 0.6712, 0.6606], ["O", 0.4896, 0.1297, 0.7438], ["Mg", 0.3763, 0.4657, 0.6792], ["Mg", 0.2413, 0.0444, 0.8821], ["Si", 0.964, 0.3767, 0.94], ["O", 0.8661, 0.2204, 0.961], ["O", 0.2171, 0.1477, 0.7548], ["O", 0.525, 0.6555, 0.6906], ["Mg", 0.4827, 0.7745, 0.6635], ["Mg", 0.1823, 0.5135, 0.7369], ["O", 0.9591, 0.714, 0.7015], ["Mg", 0.0015, 0.845, 0.9417], ["Mg", 0.895, 0.5376, 0.7268], ["O", 0.1134, 0.478, 0.9203], ["Mg", 0.6652, 0.1672, 0.9383], ["Mg", 0.4988, 0.3239, 0.9406], ["O", 0.8585, 0.4696, 0.8546], ["Mg", 0.1801, 0.8059, 0.8428], ["O", 0.1146, 0.3237, 0.763], ["Mg", 0.4739, 0.2831, 0.6641], ["Mg", 0.1781, 0.6795, 0.9387], ["O", 0.0611, 0.8867, 0.8638], ["Mg", 0.7903, 0.4758, 0.896], ["Mg", 0.5137, 0.8057, 0.7902], ["O", 0.6524, 0.7103, 0.7594], ["O", 0.3385, 0.8603, 0.9196], ["O", 0.1183, 0.3682, 0.8612], ["Mg", 0.0449, 0.4925, 0.8757], ["Mg", 0.1338, 0.4683, 0.6627], ["O", 0.0104, 0.0081, 0.9636], ["Si", 0.6469, 0.5596, 0.7676], ["O", 0.3944, 0.0728, 0.6845], ["O", 0.9309, 0.159, 0.7004], ["Si", 0.3355, 0.9991, 0.9397], ["O", 0.0692, 0.7768, 0.8056], ["Mg", 0.8031, 0.909, 0.7716], ["Mg", 0.5048, 0.8304, 0.9382], ["O", 0.3315, 0.6657, 0.9631], ["Si", 0.5168, 0.0317, 0.6792], ["O", 0.1753, 0.3374, 0.6421], ["Mg", 0.8827, 0.6226, 0.8245], ["O", 0.8397, 0.1671, 0.6405], ["Mg", 0.946, 0.9428, 0.8325], ["O", 0.3496, 0.3517, 0.915], ["O", 0.9054, 0.4012, 0.6962], ["O", 0.473, 0.9677, 0.804], ["O", 0.3803, 0.304, 0.7013], ["O", 0.8265, 0.66, 0.6411], ["O", 0.4457, 0.6378, 0.8163], ["O", 0.6536, 0.8207, 0.9628], ["O", 0.7401, 0.8823, 0.8143], ["O", 0.672, 0.838, 0.6419], ["O", 0.0247, 0.5316, 0.7566], ["Mg", 0.8601, 0.0182, 0.6641], ["Mg", 0.7225, 0.3041, 0.8333], ["Mg", 0.6336, 0.6711, 0.83], ["O", 0.9368, 0.8712, 0.7467], ["Mg", 0.1478, 0.2279, 0.7102], ["O", 0.5095, 0.9835, 0.6441], ["Mg", 0.303, 0.5474, 0.8477], ["O", 0.6558, 0.3215, 0.9633], ["Mg", 0.5008, 0.3191, 0.7373], ["O", 0.806, 0.7114, 0.8552], ["O", 0.2103, 0.1817, 0.8614], ["O", 0.4853, 0.6339, 0.9125], ["O", 0.8374, 0.3412, 0.9158], ["O", 0.2029, 0.4387, 0.7005], ["O", 0.3218, 0.1678, 0.6383], ["Mg", 0.8117, 0.32, 0.6569], ["O", 0.1038, 0.0071, 0.7007], ["O", 0.8382, 0.6821, 0.9633], ["Mg", 0.1665, 0.7121, 0.7742], ["O", 0.1567, 0.83, 0.6417], ["O", 0.1824, 0.8446, 0.9639], ["O", 0.4759, 0.4388, 0.7669], ["O", 0.0036, 0.9972, 0.641], ["O", 0.7108, 0.4921, 0.7436], ["Mg", 0.2938, 0.059, 0.7236], ["Si", 0.1549, 0.2106, 0.7801], ["Mg", 0.3158, 0.4924, 0.9412], ["O", 0.683, 0.1589, 0.6884], ["Mg", 0.6716, 0.6675, 0.9404], ["O", 0.487, 0.8901, 0.6985], ["O", 0.6513, 0.9989, 0.9138], ["O", 0.9605, 0.6702, 0.9024], ["Mg", 0.6831, 0.6799, 0.6642], ["O", 0.0388, 0.1735, 0.9071], ["O", 0.4618, 0.4863, 0.8614], ["Mg", 0.3546, 0.5072, 0.7832], ["O", 0.4708, 0.1356, 0.9177], ["O", 0.5083, 0.2255, 0.8268], ["Si", 0.9516, 0.8597, 0.7113], ["Si", 0.0797, 0.2097, 0.8721], ["Si", 0.8363, 0.2335, 0.7089], ["O", 0.4808, 0.0004, 0.9638], ["Mg", 0.6181, 0.7922, 0.722], ["O", 0.7116, 0.5742, 0.8014], ["Mg", 0.772, 0.0686, 0.8299], ["Mg", 0.4236, 0.9075, 0.7403], ["Si", 0.4784, 0.4905, 0.8971], ["O", 0.8101, 0.8528, 0.6954], ["O", 0.6257, 0.4914, 0.9087], ["O", 0.6479, 0.3207, 0.641], ["Si", 0.9184, 0.7742, 0.8832], ["O", 0.0224, 0.0577, 0.7945], ["O", 0.2597, 0.3166, 0.8057], ["O", 0.5007, 0.4964, 0.9639], ["O", 0.3527, 0.9821, 0.8567], ["Mg", 0.8358, 0.0139, 0.9055], ["O", 0.1917, 0.9985, 0.9223], ["O", 0.8063, 0.2363, 0.7431], ["Si", 0.4824, 0.0624, 0.8323], ["O", 0.5069, 0.4895, 0.6433], ["O", 0.3365, 0.1493, 0.9641], ["O", 0.8571, 0.8395, 0.9085], ["Mg", 0.9411, 0.339, 0.7739], ["O", 0.921, 0.0815, 0.858], ["O", 0.0021, 0.5069, 0.9646], ["O", 0.7915, 0.2253, 0.8029], ["O", 0.3112, 0.6441, 0.6424], ["O", 0.6219, 0.9342, 0.756], ["O", 0.9892, 0.4988, 0.641], ["Mg", 0.106, 0.932, 0.7717], ["Mg", 0.3782, 0.3042, 0.8359], ["Mg", 0.1798, 0.008, 0.6603], ["O", 0.2262, 0.8757, 0.748], ["Mg", 0.1639, 0.1686, 0.9391], ["O", 0.1703, 0.3299, 0.9644], ["Mg", 0.4985, 0.9976, 0.8901], ["Mg", 0.6387, 0.1254, 0.7686], ["O", 0.2012, 0.6503, 0.8548]]}, "definitions": "The barrier for holes is the channel's valence edge less the insulator's, and that for electrons is the insulator's conduction edge less the channel's. By our own rule, the glass's valence edge passes over one filled level for every 20 anions, which in oxides usually puts it 0.2 to 0.7 eV under the highest, and with nitrogen can put it further. Its conduction edge passes over up to as many empty levels that are spread over fewer than ten atoms.", "run_times": ["r²SCAN and HSE06 on the channel's crystal (8 atoms): 8 s on 16 vCPUs (Intel Xeon).", "melt, quench and vibrations of the glass with PET-MAD, 6 runs (132 atoms): 2,830 to 3,625 s each on 4 vCPUs (AMD EPYC).", "r²SCAN relaxation of the glass in the DFT code, 6 runs (132 atoms): 139 to 285 s each on 16 vCPUs (AMD EPYC, Intel Xeon).", "levels of the glass in the DFT code, once with HSE06 and twice with dielectric-dependent PBE0, 6 runs (132 atoms): 309 to 537 s each on 16 vCPUs (AMD EPYC, Intel Xeon).", "melt and quench of the insulator on the channel with PET-MAD, 10 runs (301 atoms): 630 to 2,177 s each on 16 vCPUs (AMD EPYC, Intel Xeon).", "r²SCAN relaxation of the stack in the DFT code, 10 runs (397 atoms): 172 to 303 s each on 16 vCPUs (AMD EPYC, Intel Xeon)."]}